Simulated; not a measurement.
{"formula": "La2CoAgC", "space_group": "P4/mmm", "property": "altermagnetism and spin splitting", "method": {"name": "r²SCAN", "program": "dft", "known_error": "Its classing of a given order agreed with a second analysis for all 137 antiferromagnets in our tests, so it is as sure as the calculated order and structure."}, "notes": ["The remaining notes are on the crystal's structure and ground state.", "r²SCAN can give a metal moments that are too large, or that the real one lacks, and can choose the wrong order."], "structure": {"cell": {"a": 5.405, "c": 3.654}, "sites": [["La", "2e", 0, 0.5, 0.5], ["Co", "1a", 0, 0, 0], ["Ag", "1c", 0.5, 0.5, 0], ["C", "1b", 0, 0, 0.5]], "relaxed_in": "r²SCAN", "starting_structure": "a calculated one from the Open Quantum Materials Database"}, "values": {"is_altermagnet": false, "largest_spin_moment_within_a_sphere_μB": 1.12}, "ground_state": {"method": "r²SCAN", "program": "dft", "energy_above_hull_meV_per_atom": 0, "magnetic_order": "antiferromagnetic"}, "notes_on_the_results": {"notes": ["In the calculated order, spins are opposed in all of the Co–Co pairs at 3.65 Å. The real crystal's pattern can be another.", "It isn't an altermagnet, since a translation takes one spin's atoms to the other's, which makes the two spins' bands the same at every k-point. None of the orders that were searched is one."]}}